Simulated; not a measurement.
{"formula": "Co7Pt", "space_group": "Fm-3m", "property": "Bader charges", "method": {"name": "r²SCAN, with Bader's analysis of the density", "program": "our DFT code", "known_error": "In our tests on over 100 crystals, our DFT code's and VASP's mean charges of an element differed by 0.01 e in the median, and by about 0.3 e at most, in perchlorates, where our DFT code's match a calculation with all the electrons."}, "notes": ["Sites are numbered by element in the order of the structure's list, and are given only where an element's atoms differ by 0.05 e or more.", "A Bader charge is not an oxidation state: in a salt it's usually smaller, and in an alloy it also counts how the atoms share the space.", "Our own script averages the atoms' charges, and gives any maximum of the density on a bond between two like atoms of a non-metal or metalloid to those atoms.", "Electrons between the atoms, as in an electride, count as an atom's unless the density has a maximum there.", "The values leave out spin–orbit coupling.", "The remaining notes are on the crystal's structure and ground state.", "r²SCAN puts the magnetic metals Cr, Fe and Co too low in energy beside many of their compounds, so one that has been made can seem unstable, most of all where that element is among its competing phases.", "r²SCAN can give a metal moments that are too large, or that the real one lacks, and can choose the wrong order."], "structure": {"cell": {"a": 7.182}, "sites": [["Co", "4a", 0, 0, 0], ["Co", "24d", 0, 0.25, 0.25], ["Pt", "4b", 0.5, 0.5, 0.5]], "relaxed_in": "r²SCAN", "starting_structure": "a calculated one from the Alexandria database"}, "values": {"mean_charges_e": {"Co": 0.14, "Pt": -0.98}, "charges_of_unlike_sites_e": {"Co1": 0.0, "Co2": 0.16}, "mean_basin_volumes_Å3": {"Co": 10.8, "Pt": 16.8}}, "ground_state": {"method": "r²SCAN", "program": "our DFT code", "energy_above_hull_meV_per_atom": 49, "magnetic_order": "ferromagnetic"}, "run_times": {"this_property": ["Our DFT code, r²SCAN single point with Bader charges (8 atoms, 1,024 k-points, spin-polarised): 41 s on 4 vCPUs (AMD EPYC)."]}}